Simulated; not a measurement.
{"formula": "Ba3Fe2O5Te", "space_group": "P4/mmm", "property": "altermagnetism and spin splitting", "method": {"name": "r²SCAN", "program": "dft", "known_error": "Its classing of a given order agreed with a second analysis for all 137 antiferromagnets in our tests, so it is as sure as the calculated order and structure."}, "notes": ["The values leave out spin–orbit coupling.", "The remaining notes are on the crystal's structure and ground state.", "The ground state's two gaps alone don't show whether spin–orbit coupling has inverted the bands.", "With spin–orbit coupling a gap in r²SCAN is usually too narrow, unless the bands are inverted, so it needn't be nearer the real one than the gap without.", "r²SCAN can choose the wrong magnetic order, or give one to a crystal that really has none."], "caution": "The crystal's structure or ground state is in some doubt; see the notes after the results.", "structure": {"cell": {"a": 4.048, "c": 12.009}, "sites": [["Ba", "1a", 0, 0, 0], ["Ba", "2g", 0, 0, 0.3276], ["Fe", "2h", 0.5, 0.5, 0.156], ["O", "1c", 0.5, 0.5, 0], ["O", "4i", 0, 0.5, 0.1792], ["Te", "1d", 0.5, 0.5, 0.5]], "relaxed_in": "r²SCAN", "starting_structure": "a calculated one from the Materials Project"}, "values": {"is_altermagnet": false, "largest_spin_moment_within_a_sphere_μB": 3.58}, "ground_state": {"method": "r²SCAN", "program": "dft", "energy_above_hull_meV_per_atom": 29, "magnetic_order": "antiferromagnetic"}, "notes_on_the_results": {"notes": ["In the calculated order, spins are opposed in all of the Fe–Fe pairs at 3.75 Å and in all at 4.05 Å. The real crystal's pattern can be another.", "It isn't an altermagnet, since a translation takes one spin's atoms to the other's, which makes the two spins' bands the same at every k-point. None of the orders that were searched is one.", "The remaining notes are on the crystal's structure and ground state.", "Without a U, the gap in r²SCAN of a compound with moments on an open d shell can be several times too narrow."]}}